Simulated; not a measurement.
{"formula": "K4PaU3Se8", "space_group": "R-3m", "property": "band gap", "method": {"name": "HSE06, without phonons or spin–orbit coupling", "program": "dft", "known_error": "In our tests HSE06 left no gap in two magnets that are measured to have one of about 1 eV or more."}, "notes": ["The calculation keeps the crystal's symmetry, so it could miss a gap that needs orbitals or charges to order, or atoms to pair.", "The remaining notes are on the crystal's structure and ground state.", "Few compounds of Pa have been made, so a missing competing phase is likelier than usual.", "A partly filled 5f shell has several states in r²SCAN, and a calculation can end in one that is up to 0.1 eV per atom above the lowest, with another gap and another ranking of the magnetic orders.", "The ground state's moments on protactinium and uranium are the spins alone, without the orbital moments that spin–orbit coupling brings. The real moments on protactinium and uranium, and their order, may be quite different, or they may vanish.", "r²SCAN puts the filled 5f levels of protactinium and uranium too high and the empty ones too low, which can close a gap, and then makes its magnetic order unreliable.", "r²SCAN+rVV10 can give a metal moments that are too large, or that the real one lacks, and can choose the wrong order."], "caution": "Some of these results are doubtful; see the notes after them.", "structure": {"cell": {"a": 8.441, "c": 23.031}, "sites": [["K", "3a", 0, 0, 0], ["K", "9e", 0.5, 0, 0], ["Pa", "3b", 0, 0, 0.5], ["U", "9d", 0.5, 0, 0.5], ["Se", "6c", 0, 0, 0.2389], ["Se", "18h", 0.1649, 0.8351, 0.5718]], "relaxed_in": "r²SCAN+rVV10", "starting_structure": "a calculated one from the Alexandria database"}, "values": {"band_gap_eV": 0.0}, "ground_state": {"method": "r²SCAN+rVV10", "program": "dft", "energy_above_hull_meV_per_atom": 11, "band_gap_eV": 0.0, "band_gap_with_spin_orbit_eV": 0.0, "magnetic_order": "ferromagnetic"}, "notes_on_the_results": {"notes": ["It isn't counted as a half-metal in HSE06: the minority spin has a gap of 3.17 eV, but the Fermi level lies at or beyond its upper edge.", "HSE06's state is the lower of two that were found with the d or f orbitals filled differently, by 19 meV per atom.", "The remaining notes are on the crystal's structure and ground state.", "Spin–orbit coupling takes the ground state's density of states at the Fermi level from 0.30 to 0.49 per eV per atom."]}, "run_times": {"this_property": ["HSE06 single point with band energies, 2 runs (16 atoms, 50 k-points, bands at 6 k-points, spin-polarised): 17 to 43 min each on 32 vCPUs (Intel Xeon).", "PBEsol+U single point, 7 runs (16 atoms, 9 k-points, spin-polarised): 38 s to 18 min each on 4 vCPUs (Intel Xeon), summing to 56 min.", "PBEsol+U search for the lowest filling of the orbitals (16 atoms, 9 k-points, spin-polarised, light settings): 2.5 min on 4 vCPUs (Intel Xeon).", "HSE06 single point with band energies, with its SCF unconverged, 4 runs (16 atoms, 50 k-points, bands at 6 k-points, spin-polarised): 5.9 to 13 min each on 32 vCPUs (Intel Xeon), summing to 36 min.", "Together these used 55 vCPU-hours."]}}